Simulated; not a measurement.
{"formula": "Fe2GeO4", "space_group": "I4_1/a", "property": "the paramagnet's gap, local moments and mass enhancement, from its d electrons' repulsion", "method": {"name": "DFT+DMFT, starting from the crystal as relaxed in r²SCAN+U (U = 2.5 eV on Fe)", "program": "w2dynamics 1.1.5; Quantum ESPRESSO 7.5; TRIQS 4.0.2", "settings": {"double_counting": "following", "kelvin": 600, "anion_u": true}, "run_in": "PBEsol+DMFT at 600 K", "by_quantity": ["band gap: PBEsol+DMFT at 600 K, paramagnetic"], "in_general": "Dynamical mean-field theory solves open d shells' density–density repulsion by quantum Monte Carlo, without magnetic order, spin–orbit coupling or correlations between atoms. It starts from DFT, with a fixed U lowering anions' p levels. U is from linear response (±0.5 eV), and J 70% of the atom's. Gaps are mostly within 1 eV of measurement (Fe₂O₃'s is nearly doubled), γ within about threefold. Some Mott insulators stay metallic. Its bands are r²SCAN's, or PBEsol's if that loop fails, lets a d count run away or loses a high spin. In our tests its gaps on r²SCAN's and PBEsol's bands differed by up to about 0.8 eV, either way. On r²SCAN's its γ was lower in 9 of 10 metals, typically by 15%, and so further below measurement in 8. On r²SCAN's bands over a third of the high-spin oxides of Mn, Fe and Co didn't settle, and so got no values. On PBEsol's, the fluoride MnF₂'s gap is 2 to 4 eV too narrow. Quantum ESPRESSO gives the bands and U. TRIQS gives the orbitals and lattice sums, and w2dynamics the Monte Carlo, which TRIQS repeats. Our own scripts run the loop, fit the self-energy, and derive gaps, masses and γ.", "caveats": ["A broad band may give none, though it holds many states. The gap is found from a self-energy that is continued from imaginary frequencies, so gaps that differ by under about 0.4 eV may differ only by noise.", "Hund's coupling, the double counting and the use of a U on anions were chosen here to suit measured gaps, masses and heat capacities, perhaps including this crystal's."]}, "structure": {"origin_choice": 2, "cell": {"a": 5.953, "c": 8.469}, "sites": [["Fe", "8c", 0, 0, 0], ["Ge", "4b", 0, 0.25, 0.625], ["O", "16f", 0.0054, 0.0062, 0.7463]], "relaxed_in": "r²SCAN+U (U = 2.5 eV on Fe)", "starting_structure": "a measured one from the Crystallography Open Database"}, "values": {"paramagnet's_state_by_DMFT_(insulator_semimetal_bad_metal_damped_metal_or_Fermi_liquid)": "insulator", "paramagnet's_gap_by_DMFT_in_eV": 1.8, "magnetic_ions'_share_of_the_states_at_the_poorer_edge_of_the_gap_by_DMFT_taken_as_0_if_there_is_no_gap_or_a_wide_band_sets_it_in_%": 0, "mass_enhancement_by_DMFT": null, "electronic_heat_capacity_coefficient_γ_by_DMFT_per_formula_unit_in_mJ/(mol_K²)": null, "paramagnet's_largest_lasting_local_moment_along_one_axis_by_DMFT_in_μB": 3.9, "largest_instantaneous_local_moment_along_one_axis_by_DMFT_in_μB": 3.88}, "notes_on_the_results": {"notes": ["DFT+DMFT of the paramagnet at 600 K, by w2dynamics and TRIQS on Quantum ESPRESSO's PBEsol bands without spin. The p levels are lowered by a fixed U, from linear response in other compounds: 8 eV on O. The d shells have U from linear response and J at 70% of the free atom's: 7.3 and 0.82 eV for Fe. r²SCAN's bands were tried first, but the loop didn't settle in two runs.", "The paramagnet is an insulator, with a gap of 1.8 eV, where the bands have none. A wide band with few states sets that gap. The main bodies of states begin 2.7 eV apart, and are 95% Fe d on the filled side and 27% Fe d on the empty one.", "Fe's d shell holds 6.11 electrons with its share of the bonds (6.44 in the bands), and that number fluctuates by ±0.38. Electrons in each orbital, lowest level first: t₂g 1.59; t₂g 1.22; t₂g 1.21; eg 1.05; eg 1.05.", "Fe's moment is 3.88 μB at any instant, as a root mean square along one axis, and 3.86 μB of that lasts rather than being screened. Its d states peak at about −2.9 and +3.4 eV from the middle of the gap. Peaks that lie over 1 eV away are rough, and may merge. A broad band may give none, though it holds many states. The gap is found from a self-energy that is continued from imaginary frequencies, so gaps that differ by under about 0.4 eV may differ only by noise."]}, "run_times": {"this_calculation": ["Quantum ESPRESSO, DFPT@PBEsol linear-response Hubbard U with its ground state (14 atoms, 1 perturbed atom, coarse k- and q-meshes): 34 min on 16 vCPUs (Intel Xeon)."]}}